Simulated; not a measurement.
{"formula": "TiTa", "space_group": "P4/mmm", "property": "magnetic ground state among collinear orders", "method": {"name": "r²SCAN", "program": "dft", "known_error": "On metals with no moment on V to Ni or in an f shell in our tests, it told rightly whether a magnet has a net moment or is an antiferromagnet in 4 of 7, gave moments to 7 of 18 that have no magnetic order, and made weak magnets' moments several times too large. Its competing phases and elements may have used any of our builds. Put on one zero, their energies agreed within 0.13 meV per atom in nine of ten, but about one magnetic run in fifty ended in another state."}, "notes": ["The moments are spins alone, and a site's is that within a sphere whose radius is about 0.4 of its atom's shortest bond.", "A label such as Ti1 counts that element's sites, in the structure's order.", "The values with spin–orbit coupling rest on a further run, with no atom moved and the spins started along c. All the others leave it out.", "r²SCAN can give a metal moments that are too large, or that the real one lacks, and can choose the wrong order."], "caution": "Some of these results are doubtful; see the notes after them.", "values": {"magnetic_order": "antiferromagnetic", "kind_of_order_is_decided_in_this_method": true, "net_moment_μB_per_formula_unit": 0.0, "site_moments_μB": {"Ti1": [0.94, -0.94]}, "with_spin_orbit": {"sizes_of_spin_moments_μB": {"Ti": {"from": 0.0, "to": 0.93}}}, "without_it_on_the_same_k_points": {"sizes_of_spin_moments_μB": {"Ti": {"from": 0.0, "to": 0.94}}}, "list_of_orders": [{"order": "the ground state's order (spins opposed in all of the Ti1–Ti1 pairs at 3.29 Å, all at 6.54 Å and none at 6.58 Å)", "energy_meV_per_magnetic_atom": -53}, {"order": "spins opposed in all of the Ti1–Ti1 pairs at 3.29 Å, none at 6.54 Å and none at 6.58 Å", "energy_meV_per_magnetic_atom": -48}, {"order": "spins opposed in all of the Ti2–Ti2 pairs at 3.14 Å, none of the Ti1–Ti1 pairs at 3.29 Å, all at 6.54 Å and none at 6.58 Å (0.8 μB on Ti)", "energy_meV_per_magnetic_atom": -32}, {"order": "parallel spins (0.2 μB on only half of the Ti)", "energy_meV_per_magnetic_atom": 0}]}, "structure": {"cell": {"a": 4.653, "c": 6.537}, "sites": [["Ti", "2e", 0, 0.5, 0.5], ["Ti", "2g", 0, 0, 0.2399], ["Ta", "2f", 0, 0.5, 0], ["Ta", "2h", 0.5, 0.5, 0.2498]], "relaxed_in": "r²SCAN", "starting_structure": "a calculated one from the Open Quantum Materials Database"}, "ground_state": {"method": "r²SCAN", "program": "dft", "energy_above_hull_meV_per_atom": 79}, "notes_on_the_results": {"notes": ["By their coarse meshes of k-points, the list's energies can be several meV off.", "Another structure of this formula, one from OQMD in space group P2_1/m, lies 22 meV per atom below the crystal.", "Spins are opposed in all of the Ti1–Ti1 pairs at 3.29 Å and in none at 4.65 Å.", "This is the lowest state found from 15 collinear starts. The list's distances and energies, per magnetic atom, are from rougher runs with fewer k-points, on one structure close to the final one. With the two compared states relaxed and with the full k-points, this state lies 51 meV per magnetic atom below parallel spins. The list leaves out further states, from −2.4 up. The atoms that count as magnetic here are half of the Ti."]}}